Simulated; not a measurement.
{"formula": "Cs2RbAg3Sb2", "space_group": "R-3m", "property": "spin–orbit splittings at the band edges", "method": {"name": "r²SCAN with spin–orbit coupling", "program": "dft", "known_error": "In our tests on 11 semiconductors with no atom heavier than tellurium, r²SCAN's split-off energies were typically 5% under the measured ones (in Carrier and Wei, arXiv:cond-mat/0403409), while its gaps are usually too narrow, and its spin splittings have had only one test against measurement (Sakano et al., arXiv:1205.3005)."}, "notes": ["The bands, and so the gap, were made self-consistent with spin–orbit coupling, with no atom moved.", "The crystal has an inversion, which with time reversal keeps every level twofold, so no band's spins are split.", "Coordinates of k are in the reciprocal axes of the conventional cell.", "The remaining notes are on the crystal's structure and ground state.", "The gap in r²SCAN+rVV10 is typically 20 to 30% too narrow, by our tests."], "values": {"r²SCAN_gap_without_the_coupling_eV": 1.56, "r²SCAN_gap_with_the_coupling_eV": 1.53, "valence_top_at": "near k = (0.2, 0.4, 0.99)", "conduction_bottom_at": "zone-boundary point k = (0, 0, 1.5)", "valence_spin_splitting_meV": 0, "valence_spin_splitting_coefficient_α_eV_Å": 0, "conduction_spin_splitting_meV": 0, "conduction_spin_splitting_coefficient_α_eV_Å": 0}, "structure": {"cell": {"a": 6.561, "c": 22.902}, "sites": [["Cs", "6c", 0, 0, 0.4143], ["Rb", "3a", 0, 0, 0], ["Ag", "9d", 0.5, 0, 0.5], ["Sb", "6c", 0, 0, 0.2509]], "relaxed_in": "r²SCAN+rVV10", "starting_structure": "a calculated one from the Open Quantum Materials Database"}, "ground_state": {"method": "r²SCAN+rVV10", "program": "dft", "energy_above_hull_meV_per_atom": 33, "magnetic_order": "none"}, "notes_on_the_results": {"notes": ["Without the coupling, neither edge is a threefold level that lies clear of the other bands, so no split-off energy is given."]}, "run_times": {"this_property": ["r²SCAN single point, 2 runs (8 atoms): 14 s (36 k-points) and 20 s (196 k-points) on 4 vCPUs (Intel Xeon).", "r²SCAN single point with band energies, 2 runs (8 atoms, 36 k-points): 19 s (bands at 28 k-points) and 29 s (bands at 40 k-points) on 4 vCPUs (Intel Xeon).", "r²SCAN+SOC single point with band energies (8 atoms, 36 k-points, with a search for the band edges over many further k-points): 9 s on 16 vCPUs (Intel Xeon).", "Together these used 7.9 vCPU-minutes."]}}